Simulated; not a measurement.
{"formula": "Ni9Pt2Sb", "space_group": "P4/mmm", "property": "electric field gradients and quadrupole couplings", "method": {"name": "r²SCAN", "program": "dft", "known_error": "In our tests on 74 crystals, none a known magnet or with a U, 83 quadrupole couplings lay typically 10% from the measured ones, but small ones can be far off, and in four salts with nearly degenerate d orbitals Fe's Mössbauer splittings were mostly 1.6 to 3 times too large."}, "notes": ["Spin–orbit coupling is left out, which can move the gradients at and beside Pt and Sb. In our tests it moved some heavy elements' by next to nothing, and Bi's in Bi₂Se₃ by over half.", "The gradients are those of the magnetic state, whose order, uneven filling of the orbitals or slight distortion can give a site a gradient or an asymmetry that the structure's symmetry forbids.", "The remaining notes are on the crystal's structure and ground state.", "r²SCAN can give a metal moments that are too large, or that the real one lacks, and can choose the wrong order."], "caution": "Some of these results are doubtful; see the notes after them.", "structure": {"cell": {"a": 3.656, "c": 10.872}, "sites": [["Ni", "1a", 0, 0, 0], ["Ni", "2e", 0, 0.5, 0.5], ["Ni", "2g", 0, 0, 0.3341], ["Ni", "4i", 0, 0.5, 0.1704], ["Pt", "2h", 0.5, 0.5, 0.3371], ["Sb", "1c", 0.5, 0.5, 0]], "relaxed_in": "r²SCAN", "starting_structure": "a calculated one from the Alexandria database"}, "values": {"sites": null}, "ground_state": {"method": "r²SCAN", "program": "dft", "energy_above_hull_meV_per_atom": 36, "magnetic_order": "ferromagnetic", "kind_of_order_is_decided_in_this_method": false}, "notes_on_the_results": {"notes": ["The gradients are for atoms at rest. Vzz is the tensor's principal value of largest size, in 10²¹ V/m², and η its asymmetry. A site's number counts its element's sites in the structure's order. None is given as a value, since a gradient at Pt didn't settle.", "The gradient at Pt didn't settle, since its Vzz of about −0.15 changes by 0.08 on a coarser mesh of k-points.", "Vzz at other sites: Ni1 −4.26, Ni2 −1.02, Ni3 +0.35, Ni4 −0.68, Sb −0.13. Vzz at Sb is unsure, since it changes much with the k-points.", "At another element's site that isn't called unsure, a coarser mesh of k-points may change the gradient by up to a quarter, or by 0.04 × 10²¹ V/m² where it is small.", "The remaining notes are on the crystal's structure and ground state.", "The magnetic order is undecided, since the lowest states are too close to rank with confidence."]}, "run_times": {"this_property": ["r²SCAN single point with electric field gradients, 2 runs (12 atoms, spin-polarised, 800 eV cutoff): 91 s (1,296 k-points) and 92 s (588 k-points) on 16 vCPUs."]}}